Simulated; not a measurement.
{"film": "amorphous In–Sn oxide (In:Sn = 5:1)", "atoms_in_a_cell": {"In": 50, "Sn": 10, "O": 95}, "method": "Plane-wave PAW calculations in our DFT code, on periodic amorphous cells of 52 to 72 metal atoms, which a learned potential quenched and r²SCAN relaxed. The other methods are single points there, and the nuclei are at rest. DD-PBE0 has 1/ε∞ of exact exchange, and HISS is a double range-separated hybrid. DD-RSH-CAM has Thomas and Fermi's range here, counting any filled outer d shells, which isn't fitted to ε(q) as the published method's is. In the gaps that share is 0.242 and that range 1.28 Å⁻¹, while for ε∞ DD-PBE0's share is 1.11 over r²SCAN's ε∞ of the cell. The structures are from the one k-point (¼, ¼, ¼), and the levels and masses from a 2×2×2 mesh that includes Γ. Permittivities are by perturbation theory, with the field on a shifted 2×2×2 mesh in r²SCAN, and at that one k-point in DD-PBE0, which lowered a hybrid's ε∞ by 1% in a cell of InGaZnO₄. The middle of the smooth cutoff is at 540 eV, or 510 in the hybrids and 570 in TASK, and the ageing's trials were at 330.", "film's_making": "The film is modelled by 6 cubic and periodic cells of 155 atoms, with no surface and no hydrogen of their own. They're fully oxidised (In at +3, Sn at +4), so no cation dopes them, and they have no carriers. A learned potential cooled each from a melt, at 30 K/ps from 1,900 to 700 K, at no pressure. Its cations began mixed at random, and cells so small can't show whether they would separate. 3 more of this film's cells were dropped for beginning to crystallise. r²SCAN relaxed the cells to zero pressure, though a cube keeps a shear stress, mostly of 1 to 2 GPa, and aged them: it put a vacancy (neutral, and +2) or a proton at each O, or a hydride beside each metal atom, relaxed, undid that and relaxed again, and kept forms that were over 0.04 eV lower with no O–O or metal–metal bond. A wider search can still find lower ones. A sputtered or ALD film isn't made so, and its structure may differ.", "definitions": "The gap is from the highest filled level to the lowest empty one. The former is a localised tail state, so it isn't a Tauc gap. An edge's zero is the electrostatic potential within 0.5 Å of the O nuclei, less the free atom's, as a mean. It depends on the PAW datasets, so only changes between films in one method mean anything. Those aren't band offsets, since the zero moves with O's neighbours, as a core level does. The mass is the mean of three at the conduction band's minimum, with no carriers. The ions' part is harmonic and at fixed strain, and one soft mode can raise it greatly, so a film's is its cells' median. A metal atom is bonded to each O within 2.65 Å for In and 2.6 Å for Sn. The number of atoms that a state is spread over is the inverse of the sum of their shares' squares. Bragg strength is the mean of the three largest |⟨exp(ik·r)⟩|², and crystal-like atoms are counted by Steinhardt's q₆, each for the more ordered of the cations and the anions. A cell that passed 0.35 or 25% was dropped.", "known_errors": "The following tests are of the same methods in amorphous In–Ga–Zn oxides, and not in this film. In one cell of InGaZnO₄, Γ alone gave gaps within 0.05 eV (1.1%) of this mesh's in r²SCAN, TASK, HSE06, PBE0, DD-RSH-CAM and G₀W₀, and finer meshes raised r²SCAN's ε∞ by 0.4%. G₀W₀'s gap there, at Γ, was 21% wider from HSE06 than from r²SCAN. Before any ageing, eight cells of InGaZnO₄ that were three times as large had mean gaps at Γ 11 ± 4% narrower in r²SCAN and 7 ± 2% in HSE06 than eight of 168 atoms (with standard errors). So the gap isn't converged in size, probably since a larger cell holds a deeper tail state. In r²SCAN those cells were 1.3 ± 0.8% denser, and their mean bonds 0.1 to 0.2% longer. For ten cells drawn at random across the films, r²SCAN in VASP (at 600 eV, with its own PAW datasets) gave gaps at Γ 1.2 to 2.7% narrower than our DFT code's, and pressures of 0.8 to 1.1 GPa, which our DFT code's stiffnesses turn into 0.8 to 1.2% more volume. With harder datasets, at 750 eV and Γ alone, one of them had −0.6 GPa.", "lab_check": "Measured amorphous oxides with Sn, Si or Mg were compared with the nearest of our films, or with a mean of two. Films with W, Al, Hf or any other added cation weren't checked, nor were any masses, edges or permittivities. Four densities, of In–Si and In–Sn oxides, were 7.2% off in r²SCAN (root mean square), and their changes by 60% of the measured ones, which misses our bars of 5 and 50%. In–Si's three were 5 to 9% too high and In–Sn's 4% too low, but they were measured in different ways. With no bar set, ours were 16 and 21% denser than an ALD Sn–Zn oxide and SnO₂ from solution. The peaks of nine In–O, Sn–O and Zn–O bond lengths were 0.8% off (root mean square), within our bar of 2%. Against six measured gaps of oxides with Sn or Mg, HSE06's were 17 to 45% too narrow (31% on average), which misses our bar of 15%, r²SCAN's 63% and TASK's 36%, while DD-RSH-CAM's were on average 18% too wide. HISS's and DD-PBE0's were 12 and 15% off, either way (root mean squares). No method gave the changes from film to film better than guessing none, though the papers' ways of reading a gap differ by about as much as their films do. A measured gap is an extrapolated onset, which leaves out the tail states that set these.", "cell": 3, "structure_in_r²SCAN": {"cube's_side_Å": 12.693, "positions_Å": ["In 10.009 2.161 5.682", "In 10.132 12.226 10.884", "In 11.550 9.766 12.452", "In 5.572 12.685 3.398", "In 1.890 6.896 6.301", "In 1.618 8.496 9.387", "In 3.339 4.621 0.287", "In 3.521 4.877 9.171", "In 10.503 8.742 9.584", "In 5.222 1.624 10.004", "In 10.226 6.301 12.471", "In 7.840 6.950 9.995", "In 12.269 5.885 3.387", "In 3.611 3.350 3.282", "In 8.896 11.601 1.935", "In 9.967 8.646 2.818", "In 4.586 7.846 11.723", "In 0.682 9.021 3.044", "In 3.330 7.023 2.505", "In 2.288 0.337 4.441", "In 9.496 3.652 10.245", "In 6.075 2.607 1.347", "In 9.290 3.961 2.218", "In 8.839 5.930 4.652", "In 2.567 10.411 0.588", "In 0.805 6.818 0.053", "In 6.945 9.031 3.157", "In 12.615 2.535 3.223", "In 3.843 11.118 9.733", "In 11.618 11.885 4.312", "In 8.108 11.795 5.201", "In 8.100 9.026 12.660", "In 12.616 5.546 9.791", "In 5.600 6.652 5.043", "In 5.931 11.253 12.606", "In 12.007 3.332 0.115", "In 10.749 11.529 7.513", "In 6.151 4.477 11.322", "In 11.978 1.893 8.893", "In 6.810 3.515 4.581", "In 10.386 5.576 7.679", "In 0.043 12.396 1.352", "In 4.697 7.644 8.432", "In 8.497 1.748 12.389", "In 5.518 0.959 6.939", "In 4.038 3.807 6.389", "In 11.724 8.598 6.005", "In 8.265 8.158 6.843", "In 6.871 4.472 7.821", "In 7.477 10.580 9.217", "Sn 1.600 2.623 10.789", "Sn 6.932 6.240 1.520", "Sn 3.536 9.718 4.296", "Sn 2.421 1.300 7.671", "Sn 3.737 0.847 0.143", "Sn 5.639 10.197 6.507", "Sn 0.619 11.552 10.258", "Sn 8.551 1.207 8.315", "Sn 0.274 4.146 6.403", "Sn 1.566 10.532 6.713", "O 7.032 10.196 11.207", "O 5.732 3.610 9.479", "O 7.454 5.054 3.084", "O 8.162 7.855 1.919", "O 8.308 8.697 8.911", "O 5.820 8.136 6.795", "O 0.936 7.028 2.209", "O 2.757 6.861 8.313", "O 1.549 4.208 9.618", "O 11.731 12.300 9.284", "O 1.502 3.716 12.487", "O 10.546 9.389 7.588", "O 10.024 10.177 10.981", "O 8.143 1.110 6.296", "O 11.572 1.409 4.579", "O 2.324 12.487 0.974", "O 5.519 9.745 4.450", "O 3.762 11.739 3.706", "O 3.941 2.622 1.149", "O 10.848 6.716 9.453", "O 11.637 7.772 0.383", "O 4.401 9.782 12.667", "O 3.505 7.539 4.758", "O 8.089 2.362 1.651", "O 3.604 1.646 5.928", "O 5.759 4.696 0.745", "O 4.131 5.156 11.157", "O 4.035 0.293 8.503", "O 7.655 10.258 6.678", "O 0.553 10.104 1.145", "O 6.469 2.322 11.885", "O 3.613 10.093 6.377", "O 5.379 0.249 1.212", "O 12.631 9.567 10.333", "O 10.059 11.972 5.626", "O 1.621 9.896 4.748", "O 8.514 3.236 8.372", "O 8.727 5.436 0.837", "O 11.224 3.979 9.176", "O 12.559 1.749 1.322", "O 11.995 5.312 11.969", "O 2.292 11.220 11.257", "O 6.452 7.423 12.630", "O 7.599 12.614 3.342", "O 7.069 10.383 1.405", "O 7.167 5.251 5.790", "O 10.321 6.597 3.300", "O 2.956 5.011 2.282", "O 2.003 2.166 3.581", "O 10.864 12.095 2.349", "O 0.976 8.630 7.281", "O 3.454 2.040 11.223", "O 8.682 10.142 3.693", "O 7.568 7.683 4.810", "O 5.527 2.191 3.425", "O 9.846 9.794 1.037", "O 10.501 1.231 7.609", "O 8.826 12.441 12.604", "O 12.671 5.797 7.530", "O 5.770 7.018 10.060", "O 4.771 4.614 4.561", "O 4.807 12.487 11.271", "O 4.917 5.466 7.585", "O 0.306 7.266 4.907", "O 11.538 9.451 3.943", "O 8.068 5.038 10.809", "O 6.655 0.700 8.753", "O 1.870 10.783 8.719", "O 10.918 4.009 6.351", "O 2.872 9.142 2.458", "O 9.293 1.450 10.305", "O 0.741 12.160 3.360", "O 3.038 6.972 0.310", "O 0.251 4.241 4.406", "O 12.101 11.884 11.977", "O 8.985 3.499 4.355", "O 8.279 6.112 8.079", "O 1.784 12.514 6.425", "O 6.019 2.920 6.504", "O 5.512 7.192 2.806", "O 1.148 6.980 10.712", "O 3.476 2.920 8.288", "O 9.026 11.900 8.839", "O 5.509 10.482 8.524", "O 10.026 7.087 6.142", "O 0.653 2.382 7.286", "O 12.368 2.173 10.987", "O 5.900 12.095 5.659", "O 3.665 8.894 9.967", "O 11.420 4.166 2.120", "O 2.203 4.805 6.226", "O 1.399 0.948 9.466", "O 12.333 10.849 6.252", "O 9.170 7.716 11.412", "O 9.948 3.259 12.294"], "greatest_shear_stress_from_being_held_cubic_GPa": 1.4}, "network_in_r²SCAN": {"percent_of_atoms_by_their_number_of_bonds": {"In": {"4": 2, "5": 38, "6": 60}, "Sn": {"5": 30, "6": 70}, "O": {"3": 46, "4": 54}}, "bonds'_quartiles_Å": {"In–O": [2.11, 2.171, 2.252], "Sn–O": [2.022, 2.05, 2.108]}, "percent_of_linked_polyhedra_that_share": {"a corner": 70, "an edge": 30, "a face": 1}, "radius_of_a_cell's_widest_void_to_the_nuclei_Å": 2.4, "Bragg_strength": 0.22, "percent_of_crystal-like_atoms": 3, "mean_Bader_charges_e": {"In": 1.94, "Sn": 2.53, "O": -1.29}}, "edge_states_in_HSE06": {"highest_filled": {"atoms_that_it_is_spread_over": 3, "percent_on": {"In": 4, "Sn": 0, "O": 96}}, "lowest_empty": {"atoms_that_it_is_spread_over": 143, "percent_on": {"In": 40, "Sn": 7, "O": 53}}}, "warnings_on_these_values": ["permittivities: soft_polar_mode", "DD-PBE0's ε∞: coarse_field_mesh"], "values": {"gap, in eV": {"r²SCAN": 0.88, "TASK": 1.74, "HSE06": 1.86, "HISS": 2.81, "DD-PBE0": 2.47, "DD-RSH-CAM": 3.19}, "valence edge against a reference at the O atoms, in eV": {"r²SCAN": -10.27, "TASK": -10.79, "HSE06": -11.01, "HISS": -12.07, "DD-PBE0": -11.37, "DD-RSH-CAM": -12.11}, "conduction edge against a reference at the O atoms, in eV": {"r²SCAN": -9.39, "TASK": -9.05, "HSE06": -9.15, "HISS": -9.25, "DD-PBE0": -8.89, "DD-RSH-CAM": -8.92}, "electron's effective mass, in m₀": {"r²SCAN": 0.186, "TASK": 0.236, "HSE06": 0.209}, "optical permittivity ε∞": {"r²SCAN": 4.55, "DD-PBE0": 4.1}, "ions' part of the static permittivity": {"r²SCAN": 12.3}, "density, in g/cm³": {"r²SCAN": 6.86}, "mean In–O bond, in Å": {"r²SCAN": 2.19}, "mean Sn–O bond, in Å": {"r²SCAN": 2.065}, "mean number of bonds of In": {"r²SCAN": 5.58}, "mean number of bonds of Sn": {"r²SCAN": 5.7}, "mean number of bonds of O": {"r²SCAN": 3.54}}, "ageing_in_r²SCAN": {"trials": 572, "distinct_lower_forms_found,_summed_over_their_rounds": 1, "lower_forms_taken": 1, "each_cell's_fall_in_energy_eV": [0.21], "like_trials_afterwards_at_random_sites": 24, "falls_of_over_0.04_eV_in_those": []}, "note_on_the_runs": "A run of the ageing, or of its test, holds up to about 50 relaxations, of which only the longest gives the steps and atoms below. A figure in a warning there is one run's.", "run_times": ["anneals by molecular dynamics, and relaxations with a learned potential, and not DFT, 3 runs (155 atoms): 106 to 996 s each on one shared H100.", "r²SCAN relaxation of the atoms and the volume, in our DFT code, 2 runs (155 atoms): 91 to 129 s each on 16 vCPUs (Intel Xeon).", "rough r²SCAN relaxations that age the cell, in our DFT code, 191 runs (154 to 156 atoms): 180 to 1,959 s each on 8 vCPUs (AMD EPYC, Intel Xeon).", "r²SCAN relaxations of the ageing's lower forms, in our DFT code (155 atoms): 100 s on 16 vCPUs (Intel Xeon).", "permittivities by perturbation theory, in r²SCAN and then DD-PBE0, in our DFT code (155 atoms): 72 s on one H100.", "single points in r²SCAN, TASK, HSE06, HISS, DD-PBE0, DD-RSH-CAM, with the search for lower states, in our DFT code (155 atoms): 156 s on one H100.", "effective masses by perturbation theory, in r²SCAN, TASK and HSE06, in our DFT code (155 atoms): 22 s on one H100.", "r²SCAN relaxations that test the cell's ageing, in our DFT code (154 atoms): 3,453 s on 16 vCPUs (Intel Xeon)."]}